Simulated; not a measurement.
{"step": "RuCl4* + AlCl3* → AlCl4* + RuCl3*", "face": "RuAl(100)", "about": "Part of a network of reactions for the thermal atomic layer deposition of RuAl on itself. The slab was cut from the crystal at rev-vdW-DF2's lattice (a = 2.993 Å), and is 8.8 Å thick, with its lowest 57% of atoms held and Al outermost. In rev-vdW-DF2 it had the lowest surface energy of 8 endings of 5 low-index faces that aren't polar, each in its smallest cell, at chemical potentials midway between those of the film's equilibria with its two neighbouring solids. In rev-vdW-DF2's tests of this slab with Cl, CO and an adatom, a finer k-mesh than the energies' moved an energy of adsorption by up to 0.02 eV (0.9%), a wider cell (where the site was the same) by 0.02 eV (0.9%), and more held layers by 0.02 eV (1.2%), where the percentages are of those energies' mean size.", "method": "Plane-wave PAW DFT in our DFT code. rev-vdW-DF2 made the structures and vibrations, from starts that learned potentials proposed, and r²SCAN+rVV10, optB88-vdW and RPBE are single points on those structures. optB88-vdW is close kin to rev-vdW-DF2, so their agreement shows little, and RPBE has no dispersion, so it binds large fragments too weakly. A star marks what is adsorbed. Each fragment is alone in its cell on a clean face, where a film that grows is crowded and rough. Energies are electronic, with no zero-point energy unless they say so. The slab is Al48Ru36, with its lowest 48 atoms held, in a cell of 1.07 nm² by 27.5 Å, with a dipole correction. Its k-mesh is 2×2 shifted for structures and 3×3 for energies, which are extrapolated from a Gaussian smearing of 0.2 eV. Each energy had a search for lower electronic states. rev-vdW-DF2's also tested for a magnet, and the other methods have spin only where it found one. Wavenumbers are with the slab held still, so by the reduced mass the stretch of a bond to one of its atoms is too low, by up to about half where that atom is much the lighter. Reactants and products are each at their lowest found, and apart, from runs that aren't among those timed here. For a metal complex that any cycle doses, a whole silane, H2, O2, O3 and N2O, that is only among the forms in which it lands from the gas. Atoms count as bonded within 1.22 times the sum of their covalent radii plus 0.1 Å, and hollows of different stacking aren't told apart.", "search": "The learned potential PET-MAD began 18 scans and 40 guesses with the bonds half made, and refined the lowest, which it also tried at 24 other places. Another learned potential climbed from 32 copies of the lowest tops. DFT tried 4 of the lowest paths, and a lower one may exist. Moves between sites and conformers are taken to be faster than the step. One calculator jumped between all these structures, which is the likely cause of any warning on its trajectory's energy.", "known_errors": ["Against 15 barriers of small molecules on Ru, Rh, Ir and NiAl, derived from measurements (three are those of functionals that match molecular beams, one of them RPBE), the mean absolute error was 0.41 eV (46% of the mean size) in rev-vdW-DF2, 0.50 (55%) in r²SCAN+rVV10, 0.35 (39%) in optB88-vdW and 0.16 (18%) in RPBE. On average rev-vdW-DF2 put the 7 from the gas 0.56 eV (77%) too low, the 5 splittings on the surface 0.29 eV (31%) too low and the 3 recombinations 0.28 eV (22%) too high. In rev-vdW-DF2, 29 differences between them of over 0.2 eV (0.87 on average) were 58% off, and 86% had the right sign. So rev-vdW-DF2 missed our pass mark (0.2 eV and 25%, with differences under 50% off and 85% right in sign). RPBE met it. Trends between faces are barely tested. No measured case had a halogen, a precursor or a large ligand, or was on Mo or a silicide.", "In all 26 whole reactions that were checked against tabulated enthalpies (of metal halides, carbonyls and RuO₄), all four methods put the way from the gaseous precursor to the film too far uphill, by a mean 1.6 to 1.9 eV a molecule (47% to 57% of the mean size). Their spread doesn't show this error, and how it's shared among the steps is unknown.", "A random 162 steps were searched again on PET-MAD alone, about three times as hard and from another seed. In rev-vdW-DF2 its top was over 0.1 eV lower (about 14% of a typical barrier) in 24, and that much higher in 11. Only 10 of the lower ones were converged saddles that lead to the products, and those were at most 0.5 eV lower.", "As a test of the program alone, VASP made r²SCAN+rVV10 single points on the same structures for 1099 steps of smaller fragments without spin. Its barriers differed from our DFT code's by a mean 0.004 eV (0.6% of their mean size), and by at most 0.03."], "outcome": "The top is a saddle that was converged on DFT's forces, with a negative curvature along its mode. DFT relaxations from its two sides gave the structures before and after it. Those could stop at 0.05 eV/Å, so either may be a shelf and no true minimum.", "top_above_the_reactants_eV": {"rev-vdW-DF2": 1.12, "r²SCAN+rVV10": 1.17, "optB88-vdW": 1.08, "RPBE": 1.3, "range": "0.22 eV, 19% of their mean size (0.09 eV without RPBE)"}, "reaction_energy_eV": {"rev-vdW-DF2": -0.26, "r²SCAN+rVV10": -0.1, "optB88-vdW": -0.29, "RPBE": -0.3, "range": "0.20 eV, 84% of their mean size (0.19 eV without RPBE)", "signs": "agree"}, "rates": {"about": "By transition-state theory, at kT/h over the highest in free energy of the top and the two sides, with no tunnelling, diffusion or count of equivalent paths. Where two fragments meet, a constant is per site, and is to be multiplied by both coverages. The adsorbate's atoms vibrate harmonically on a rigid slab, with imaginary modes and those under 50 cm⁻¹ raised to that, which understates the entropy of what is loosely bound.", "°C": [200, 300, 400], "forward": {"rev-vdW-DF2_zero_point_change_to_the_top_eV": -0.01, "rev-vdW-DF2_prefactor_over_the_top_at_300_°C_per_s": "3.2e+12", "log10_rate_constant_per_s": {"rev-vdW-DF2": [0.6, 2.7, 4.2], "r²SCAN+rVV10": [0.1, 2.3, 3.8], "optB88-vdW": [1.1, 3.1, 4.5], "RPBE": [-1.3, 1.1, 2.8], "range": [2.4, 2.0, 1.7], "range_without_RPBE": [1.0, 0.8, 0.7]}}, "backward": {"rev-vdW-DF2_zero_point_change_to_the_top_eV": 0.01, "rev-vdW-DF2_prefactor_over_the_top_at_300_°C_per_s": "1.9e+12", "log10_rate_constant_per_s": {"rev-vdW-DF2": [-2.6, 0.0, 1.8], "r²SCAN+rVV10": [-1.3, 1.0, 2.7], "optB88-vdW": [-2.4, 0.1, 1.9], "RPBE": [-5.0, -2.0, 0.1], "range": [3.7, 3.0, 2.6], "range_without_RPBE": [1.3, 1.0, 0.9]}}}, "in_rev-vdW-DF2": {"apart": {"RuCl4*": "Ru to 4 Al; Cl to 1 Al (×4)", "AlCl3*": "Al to 4 Al and 1 Ru; Cl to 1 Al (×3)", "AlCl4*": "Al to 4 Al and 1 Ru; Cl to 1 Al (×4)", "RuCl3*": "Ru to 4 Al and 1 Ru; Cl to 1 Al (×3)"}, "along_the_path": {"before": {"eV_against_the_top_on_the_structures_mesh": -0.48, "parting_Ru1–Cl4_Å": 2.44, "forming_Cl4–Al6_Å": 4.7, "bonded": "Ru to 2 Al; Cl to 1 Al (×7); Al to 4 Al and 1 Ru"}, "top": {"eV_against_the_top_on_the_structures_mesh": 0.0, "parting_Ru1–Cl4_Å": 3.22, "forming_Cl4–Al6_Å": 4.36, "bonded": "Ru to 4 Al; Cl to 1 Al (×6); Al to 4 Al and 1 Ru"}, "after": {"eV_against_the_top_on_the_structures_mesh": -0.57, "parting_Ru1–Cl4_Å": 4.74, "forming_Cl4–Al6_Å": 2.4, "bonded": "Ru to 4 Al; Cl to 1 Al (×6); Al to 4 Al and 1 Ru"}}, "at_the_top": {"bonds_to_the_slab_Å": {"Ru1–Al(s)": [2.42, 2.63, 2.87, 3.01], "Cl3–Al(s)": [2.3], "Cl4–Al(s)": [2.25], "Cl5–Al(s)": [2.23], "Al6–Ru(s)": [2.52], "Al6–Al(s)": [2.67, 2.78, 2.78, 2.99], "Cl7–Al(s)": [2.48], "Cl8–Al(s)": [2.35], "Cl9–Al(s)": [2.56]}, "own_bonds_Å": {"Ru1–Cl2": 2.29, "Ru1–Cl3": 2.43, "Ru1–Cl5": 2.43, "Al6–Cl7": 2.21, "Al6–Cl8": 2.27, "Al6–Cl9": 2.21}, "bader_charge_e": -3.3, "bader_charges_e": {"Ru1": -0.26, "Cl2": -0.45, "Cl3": -0.69, "Cl4": -0.8, "Cl5": -0.71, "Al6": 2.14, "Cl7": -0.84, "Cl8": -0.85, "Cl9": -0.84}, "work_function_eV": {"clean": 3.36, "with_it": 5.44}, "d_band_centre_of_the_bonded_atoms_when_clean_eV": -1.24, "moment_of_the_cell_μB": 0.59, "largest_move_of_a_slab_atom_Å": 0.47, "wavenumbers_cm-1": "56i 32 51 63 66 80 87 95 101 126 132 145 151 157 173 175 194 218 231 233 257 267 291 330 367 395 460", "structure_Å": "Ru1 0.00 0.00 1.87; Cl2 -0.09 1.20 3.83; Cl3 -2.39 -0.13 2.25; Cl4 0.45 -3.15 2.31; Cl5 2.38 -0.07 2.36; Al6 -3.25 -5.37 1.72; Cl7 -3.14 -3.34 2.59; Cl8 -5.35 -5.84 2.47; Cl9 -2.19 -7.08 2.63; Al(s) -1.81 -0.73 0.11; Al(s) 0.64 -2.42 0.20; Al(s) 2.29 0.04 0.14; Al(s) -0.16 1.69 0.14; Ru(s) -3.08 -5.35 -0.79; Al(s) -3.46 -3.09 0.15; Al(s) -0.84 -4.86 0.02; Al(s) -5.35 -5.81 0.12; Al(s) -2.58 -7.57 0.15"}}, "doubts": ["Some of these results are doubtful; see the notes after them."], "notes_on_the_results": {"doubts": ["RuCl3* is 0.34 eV higher in rev-vdW-DF2 in the lowest pose found with no bond past the usual limit."]}, "run_times": ["a search for a fragment's poses with the learned potential PET-MAD (89 atoms): 289 s on 16 vCPUs (AMD EPYC).", "a search for a step's saddles with the learned potential PET-MAD (93 atoms): 1,631 s on 16 vCPUs (AMD EPYC).", "rev-vdW-DF2 search for a saddle and its ends in our DFT code, with the learned potential PET-MAD choosing the steps, 2 runs (93 atoms): 1,346 to 2,190 s each on 16 vCPUs (AMD EPYC).", "rev-vdW-DF2 relaxation of a slab in our DFT code (84 atoms): 28 s on 16 vCPUs (AMD EPYC).", "rev-vdW-DF2 single point on a slab in our DFT code, with a search for lower electronic states, 3 runs (84 to 93 atoms): 16 to 379 s each on 16 vCPUs (AMD EPYC).", "r²SCAN+rVV10 single point on a slab in our DFT code, with a search for lower electronic states, 2 runs (84 to 93 atoms): 105 to 335 s each on 16 vCPUs (AMD EPYC).", "optB88-vdW single point on a slab in our DFT code, with a search for lower electronic states, 2 runs (84 to 93 atoms): 30 to 272 s each on 16 vCPUs (AMD EPYC).", "RPBE single point on a slab in our DFT code, with a search for lower electronic states, 2 runs (84 to 93 atoms): 25 to 213 s each on 16 vCPUs (AMD EPYC).", "searches for saddles and their ends with a learned potential, and not DFT (93 atoms): 27 s on one shared H100.", "rev-vdW-DF2 force constants of an adsorbate by finite differences in our DFT code, 2 runs (93 atoms): 606 to 920 s each on 16 vCPUs (AMD EPYC)."]}